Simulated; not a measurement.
{"what": "Modifying a surface, as before an etch: added I, on bare Pd(111)", "coverage": "9 I atoms in the cell, which is 11.4 per nm², or 3/4 for each (1×1) cell of the unreconstructed face", "series": "The coverage changes, through 1, 3, 4, 6 and 9 in the cell.", "method": "Plane-wave PAW DFT in our DFT code, with a smooth cutoff centred on 570 eV, a shifted 4×4 mesh, a dipole correction, and Gaussian smearing of 0.2 eV, extrapolated to zero. Slabs and gases were relaxed in r²SCAN+rVV10. RPBE and rev-vdW-DF2 are single points on the r²SCAN+rVV10 structures and lattice, and of those only rev-vdW-DF2 has dispersion. The cell keeps the untreated lattice, so a modified layer can be strained. Energies have no zero-point, thermal or spin–orbit terms, and none is a barrier. Each slab's energy had a search for lower electronic states, spin-polarised ones included. Each gas is the lowest of a few shapes, in each functional's own lowest spin, which needn't be the measured ground state.", "starting_surface": "Pd₆₀, over 78.6 Å². The slab was cut from the bulk crystal, with 5 atomic layers. The lowest 2 are held at the bulk's places.", "search": "Basin hopping with short anneals, on the learned potentials PET-MAD-XS and PET-MAD-S (1.6), which have no spin, tried 9,900 structures, with the added atoms on the surface, in its bonds and beneath it. From the lowest, 400 more were tried on another learned potential. The lowest structures on like materials, at a lower coverage (repeated at other sites) and with other added elements were also tried here, first on a learned potential. The surface's own atoms could move, but none was added or lost. A structure didn't count if a molecule had come off, if two like added atoms had bonded, if one lay among the held atoms, or if it stood over 6 Å above the starting top. DFT calculated 20 of them and relaxed 9, with PET-MAD-S choosing the optimiser's steps. The lowest in this cell needn't be the real surface's form, nor one that it can reach.", "known_errors": "This kind's check against measurements passed for structures, and missed for energies and levels. In r²SCAN+rVV10, 25 bond lengths of adatoms on metals, Si and Ge were off by a mean 1.3% (0.03 Å), and the commonest site was right in all 30 layers, though for I on Ni(100) the lowest structure was a rebuilt one, and not the measured overlayer. It overbound H, O, Cl and I on metals by a mean 12% of the bond to the free atom (0.41 eV in 14 cases, against a mark of 8%), and by 28% in the four with a halogen. On those 14, rev-vdW-DF2 erred by 12% and RPBE by 5%. They take the lowest calculated coverage, which can be below the measured one. In r²SCAN+rVV10, eight changes of a work function, ionisation energy or electron affinity were off by a mean 38% (0.51 eV, against a mark of 25%), and 11 of 12 measured signs were right. The largest error was 87% (2.6 eV), for O on diamond, where the search found a rebuilt layer that the real surface needn't have. Against nine measured enthalpies of reactions among main-group gases, the bare electronic energies were off by a mean 2% (0.16 eV) in r²SCAN+rVV10, 8% in RPBE, 5% in rev-vdW-DF2 and 2% in HSE06. Against four of tungsten's fluorides, which also lack spin–orbit coupling, r²SCAN+rVV10 overbound by a mean 7% (0.9 eV). Removal energies haven't been checked against measurements, and aren't etch rates. They can jump by several eV between coverages, with how well the hole heals. Of about 1,600 whose remaining atoms another calculation also reached, a fifth were over 10% lower with the rest in its lowest known form. RPBE's removal energies can be far below the others'. In one test each on Si, TiN and HfO₂, relaxing the slabs in RPBE at its own volume raised them by 1, 5 and 19% (up to 0.65 eV), which closed under a fifth of that difference. A second search, twice as hard and from another seed, ended over 0.05 eV a cell above or below the first in 3 of 78 plain overlayers, and in 33 of 76 rebuilt layers. Those 33 differed by a median 3% of the mean reaction energy (0.04 eV), and four by over 10%. On the same structures and one k-point, VASP differed from our DFT code by a mean 0.7% in both 173 reaction energies (0.01 eV) and 100 removal energies (0.03 eV). Lower structures can still have been missed. A rebuilt layer's shift of levels depends on the structure that its search ended in, which all the methods share. In 76 such layers a second search moved it by a mean 22% (0.24 eV) in r²SCAN+rVV10, and by up to 2 eV, with a change of sign. It moved 78 plain overlayers' shifts by a mean 4%, and seven of those by 0.05 to 0.5 eV.", "doubts": ["Some of these results are doubtful; see the notes after them."], "lowest_structure_in_r²SCAN+rVV10": "Back bonds broken in the cell: 16. Added atoms that lie beneath a neighbour: 4. Atoms other than H, N, O, S and halogens that lie over 1.2 Å from the starting places that they best match: 2 Pd (up to 5.1 Å; 2 lifted by over 1.5 Å, and at most 3.9).", "reaction_energies_eV (negative is downhill)": [{"reaction": "1/2 I₂(g) → I(surface)", "mean_from_the_starting_surface": {"r²SCAN+rVV10": -1.26, "RPBE": -0.51, "rev-vdW-DF2": -1.12}, "methods_on_its_sign": "they agree", "mean_from_6_to_9_in_the_cell": {"r²SCAN+rVV10": -0.6, "RPBE": 0.03, "rev-vdW-DF2": -0.54}}, {"reaction": "I(g) → I(surface)", "mean_from_the_starting_surface": {"r²SCAN+rVV10": -2.3, "RPBE": -1.51, "rev-vdW-DF2": -2.23}, "methods_on_its_sign": "they agree"}, {"reaction": "HI(g) → I(surface) + 1/2 H₂(g)", "mean_from_the_starting_surface": {"r²SCAN+rVV10": -1.21, "RPBE": -0.47, "rev-vdW-DF2": -1.11}, "methods_on_its_sign": "they agree"}], "taking_off_an_atom": {"about": "The energy to take one atom of the surface into the gas, alone or with ligands from within 5 Å. PET-MAD-S ranked up to 12 unlike atoms that have enough within that reach, mostly with only their own and the nearest others, and DFT relaxed what the easiest of those left behind. That had no further search, so each value is an upper bound on its reaction's energy in this cell. A lone atom was taken from a modified site. Bonds and moves are net changes, since a like atom can drop into the hole. Only these products were tried.", "from_this_surface": [{"leaves_as": "Pd(g)", "its_unpaired_electrons_in_r²SCAN+rVV10": 0, "energy_eV": {"r²SCAN+rVV10": 4.55, "RPBE": 3.01, "rev-vdW-DF2": 4.11}, "methods_on_the_sign": "they agree", "bonds_cut": {"Pd–Pd": 8, "Pd–I": 2}, "net_bonds_gained_by_the_rest": {"Pd–I": 1}, "atoms_tried": 8, "largest_move_of_the_rest_Å": 0.89, "doubts": ["Some of these results are doubtful; see the notes after them."], "notes_on_the_results": {"doubts": ["It's magnetic in r²SCAN+rVV10 (17.9 μB over all atoms) but hardly or not at all in RPBE, so that may be r²SCAN's known excess of magnetism.", "In r²SCAN+rVV10 the program warned of: unconfirmed state.", "In RPBE the program warned of: unconfirmed state.", "In rev-vdW-DF2 the program warned of: unconfirmed state."]}}, {"leaves_as": "PdI₂(g)", "its_unpaired_electrons_in_r²SCAN+rVV10": 0, "energy_eV": {"r²SCAN+rVV10": 3.07, "RPBE": 0.95, "rev-vdW-DF2": 2.72}, "methods_on_the_sign": "they agree", "bonds_cut": {"Pd–Pd": 1, "Pd–I": 4}, "net_bonds_gained_by_the_rest": {"Pd–Pd": 1, "Pd–I": 3}, "its_ligands": "It had 2 of its 2 ligands already.", "atoms_tried": 9, "largest_move_of_the_rest_Å": 2.96, "doubts": ["Some of these results are doubtful; see the notes after them."], "notes_on_the_results": {"doubts": ["It's magnetic in r²SCAN+rVV10 (18.7 μB over all atoms) but hardly or not at all in RPBE, so that may be r²SCAN's known excess of magnetism.", "In r²SCAN+rVV10 the program warned of: unconfirmed state.", "In RPBE the program warned of: unconfirmed state.", "In rev-vdW-DF2 the program warned of: unconfirmed state."]}}], "from_the_starting_surface": [{"leaves_as": "Pd(g)", "its_unpaired_electrons_in_r²SCAN+rVV10": 0, "energy_eV": {"r²SCAN+rVV10": 5.48, "RPBE": 3.9, "rev-vdW-DF2": 4.99}, "methods_on_the_sign": "they agree", "bonds_cut": {"Pd–Pd": 9}, "atoms_tried": 1, "largest_move_of_the_rest_Å": 0.06, "doubts": ["Some of these results are doubtful; see the notes after them."], "notes_on_the_results": {"doubts": ["It's magnetic in r²SCAN+rVV10 (23.8 μB over all atoms) but hardly or not at all in RPBE, so that may be r²SCAN's known excess of magnetism.", "In r²SCAN+rVV10 the program warned of: unconfirmed state.", "In RPBE the program warned of: unconfirmed state.", "In rev-vdW-DF2 the program warned of: unconfirmed state."]}}]}, "the_modified_layer": {"about": "All in r²SCAN+rVV10, as means over each group. For the surface's own atoms, two numbers are the values before and after the modification. Bonds are judged by distance. A back bond joins two of the starting surface's atoms, other than H and terminal groups, and counts as broken once it's 25% longer or another atom has gone into it. ICOHP (more negative for a stronger covalent bond, and not a bond energy) and the bond order ICOBI come from our DFT code's own, still provisional projection, and compare only between bonds of the same elements. Bader's charges are left out where their basins are in doubt. Löwdin's depend on the projection, and show only trends.", "added_atoms": [{"atoms": "4 I, bonded to 2 Pd, with at least one of those over 0.6 Å above it", "height_over_those_Å": 0.67, "Bader_charge_e": -0.08, "Löwdin_charge_e": -0.04, "I–Pd": {"length_Å": 2.646, "range_Å": [2.57, 2.72], "ICOHP_eV": -1.89, "ICOBI": 0.35}}, {"atoms": "2 I, bonded to 2 Pd", "height_over_those_Å": 1.26, "Bader_charge_e": -0.17, "Löwdin_charge_e": -0.15, "I–Pd": {"length_Å": 2.662, "ICOHP_eV": -1.85, "ICOBI": 0.37}}, {"atoms": "2 I, bonded to 3 Pd", "height_over_those_Å": 1.61, "Bader_charge_e": 0.04, "Löwdin_charge_e": 0.1, "I–Pd": {"length_Å": 2.648, "range_Å": [2.6, 2.71], "ICOHP_eV": -1.65, "ICOBI": 0.27}}, {"atoms": "1 I, bonded to 8 Pd", "height_over_those_Å": 0.82, "Bader_charge_e": 0.17, "Löwdin_charge_e": 0.34, "I–Pd": {"length_Å": 2.767, "range_Å": [2.68, 2.83], "ICOHP_eV": -1.09, "ICOBI": 0.16}}], "lowest_and_highest_added_atom_over_the_starting_top_Å": [0.03, 5.13], "mean_distance_to_the_nearest_like_added_atom_Å": {"I": 3.53}, "the_surface's_atoms": [{"atoms": "6 Pd, bonded to 1 I of the added atoms", "rise_Å": 0.02, "Bader_charge_e": [0.0, 0.0], "change_of_Löwdin_charge_e": 0.01, "size_of_the_Hirshfeld_moment_μB": [0.4, 0.16], "back_bonds_an_atom": {"before": 10.5, "kept": 9.5, "broken": 1.0}, "kept_back_bonds": {"to": "Pd", "length_Å": [2.752, 2.761], "ICOHP_eV": [-0.88, -0.85], "ICOBI": [0.155, 0.142]}}, {"atoms": "6 Pd, bonded to 2 I of the added atoms", "rise_Å": 0.06, "Bader_charge_e": [-0.04, 0.01], "change_of_Löwdin_charge_e": 0.08, "size_of_the_Hirshfeld_moment_μB": [0.35, 0.11], "back_bonds_an_atom": {"before": 9.0, "kept": 7.7, "broken": 1.3}, "kept_back_bonds": {"to": "Pd", "length_Å": [2.754, 2.776], "ICOHP_eV": [-0.9, -0.82], "ICOBI": [0.169, 0.14]}}, {"atoms": "2 lifted Pd, bonded to 4 I of the added atoms", "rise_Å": 3.86, "Bader_charge_e": [-0.04, 0.14], "change_of_Löwdin_charge_e": 0.19, "size_of_the_Hirshfeld_moment_μB": [0.35, 0.01], "back_bonds_an_atom": {"before": 9.0, "kept": 1.0, "broken": 8.0}, "kept_back_bonds": {"to": "Pd", "length_Å": [2.751, 2.981], "ICOHP_eV": [-0.96, -0.42], "ICOBI": [0.18, 0.092]}}], "broken_back_bonds_in_the_cell": 16, "the_cell's_net_and_summed_absolute_moments_μB": {"before": [24.22, 24.2], "after": [18.73, 18.7]}}, "levels_eV": {"work_function_before_and_after": {"r²SCAN+rVV10": [5.26, 5.32], "RPBE": [5.03, 5.04], "rev-vdW-DF2": [5.5, 5.31]}, "its_change": {"r²SCAN+rVV10": 0.06, "RPBE": 0.01, "rev-vdW-DF2": -0.2}}, "other_structures": {"others_that_r²SCAN+rVV10_relaxed_to_within_0.01_to_0.2_eV_a_cell": 0, "some_with_other_sites_or_bonds (which needn't be the next lowest)": [{"r²SCAN+rVV10_energy_above_this_one_eV_a_cell": 0.23, "added_atoms": "2 I bonded to 1 Pd; 2 I bonded to 2 Pd; 2 I bonded to 9 Pd; 1 I bonded to 3 Pd; 1 I bonded to 4 Pd; 1 I bonded to 4 Pd, with at least one of those over 0.6 Å above it. Broken bonds of the surface's own: 17. New ones: 2."}]}, "structure": {"about": "Relaxed in r²SCAN+rVV10, in Cartesian Å, and without its 36 deepest atoms.", "cell": [[9.529, 0.0, 0.0], [-4.765, 8.253, 0.0], [0.0, 0.0, 28.0]], "added": ["I -1.95 4.61 16.11", "I 4.20 5.92 16.09", "I -0.83 7.32 13.78", "I 6.60 1.95 13.65", "I 0.65 0.46 13.60", "I 3.26 3.14 13.48", "I 2.42 6.70 13.02", "I -0.31 3.86 12.13", "I 6.28 5.53 11.01"], "others": ["Pd -3.08 6.68 14.86", "Pd 5.38 3.90 14.81", "Pd -0.79 6.92 11.12", "Pd 6.40 2.73 11.09", "Pd 1.61 0.05 11.09", "Pd 4.02 1.39 11.06", "Pd 3.95 4.10 11.05", "Pd -0.78 1.43 11.03", "Pd 6.36 0.01 10.99", "Pd 1.48 5.42 10.94", "Pd 1.69 2.69 10.93", "Pd 3.99 6.90 10.93", "Pd -1.56 5.50 8.81", "Pd 3.18 0.01 8.79", "Pd 5.57 1.36 8.77", "Pd 5.56 4.10 8.76", "Pd -1.57 2.76 8.76", "Pd 0.79 6.89 8.73", "Pd 0.79 4.12 8.72", "Pd 3.16 5.49 8.71", "Pd -3.97 6.90 8.71", "Pd 0.79 1.38 8.71", "Pd 7.94 0.02 8.71", "Pd 3.19 2.73 8.70"]}, "notes_on_the_results": {"doubts": ["It's magnetic in r²SCAN+rVV10 (18.7 μB over all atoms) but hardly or not at all in RPBE, so that may be r²SCAN's known excess of magnetism.", "In r²SCAN+rVV10 the program warned of: unconfirmed state.", "In RPBE the program warned of: unconfirmed state.", "In rev-vdW-DF2 the program warned of: unconfirmed state.", "Of the starting surface: It's magnetic in r²SCAN+rVV10 (24.2 μB over all atoms) but hardly or not at all in RPBE, so that may be r²SCAN's known excess of magnetism."]}, "run_times": ["r²SCAN+rVV10 relaxation of the starting surface in our DFT code, with other functionals' single points (60 atoms): 1,795 s on 16 vCPUs (AMD EPYC).", "r²SCAN+rVV10 relaxations of a gas in our DFT code, with other functionals' single points, 6 runs (1 to 3 atoms): 29 to 1,862 s each on 8 vCPUs (AMD EPYC, Intel Xeon).", "relaxations with the treatment undone, on the learned potential PET-MAD-S (1.6): 25 s on 32 vCPUs (AMD EPYC 9755).", "r²SCAN+rVV10 relaxations of the surfaces that products leave behind, in our DFT code, with other functionals' single points, 2 runs (59 to 66 atoms): 1,076 to 5,868 s each on 32 vCPUs (AMD EPYC, Intel Xeon 6975P-C).", "basin hopping on the learned potentials PET-MAD-XS and PET-MAD-S (1.6), 2 runs (69 atoms): 1,273 to 1,332 s each on 16 vCPUs (Intel Xeon).", "random changes to structures, with no calculation, 2 runs: 9 s each on 4 vCPUs (AMD EPYC).", "relaxations with a learned potential, and not DFT, 3 runs (69 atoms): 1 to 22 s each on one shared H100.", "r²SCAN+rVV10 relaxations of a coverage's candidates in our DFT code, with other functionals' single points (69 atoms): 11,173 s on 32 vCPUs (AMD EPYC 9755)."]}